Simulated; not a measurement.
{"formula": "C17H18O4", "space_group": "Cc", "property": "effective masses", "method": {"name": "r²SCAN+rVV10 without spin–orbit coupling or phonons, as the bare bands' conductivity masses, averaged over each edge's carriers at 300 K", "program": "The DFT code and BoltzTraP2 26.3.1"}, "notes": ["A carrier's mass is the harmonic mean over directions.", "The distance to the next band is the least at one k-point, among the states within 0.1 eV of the edge.", "A density-of-states mass gives the effective density of states at 300 K, and can lie under the conductivity mass where a band isn't parabolic.", "Values are capped at 50 mₑ. A heavier mass is only rough, and the interpolation's noise can make it far too light.", "Coordinates of k are in the reciprocal axes of the conventional cell.", "The remaining notes are on the crystal's structure and ground state.", "In a crystal of molecules, the gap in r²SCAN+rVV10 was typically 35 to 45% narrower than by G₀W₀ in our tests."], "caution": "Some of these results are doubtful; see the notes after them.", "structure": {"cell": {"a": 21.327, "b": 7.609, "c": 8.882, "beta": 97.8}, "sites": [["C", "4a", 0, 0.0194, 0], ["C", "4a", 0.0077, 0.1519, 0.5742], ["C", "4a", 0.0142, 0.4999, 0.6848], ["C", "4a", 0.0436, 0.1447, 0.9881], ["C", "4a", 0.0641, 0.2495, 0.5839], ["C", "4a", 0.0674, 0.4193, 0.6393], ["C", "4a", 0.1086, 0.158, 0.0652], ["C", "4a", 0.1261, 0.1127, 0.217], ["C", "4a", 0.1546, 0.2301, -0.0159], ["C", "4a", 0.1881, 0.1368, 0.2866], ["C", "4a", 0.2166, 0.2503, 0.051], ["C", "4a", 0.2338, 0.204, 0.2047], ["C", "4a", 0.2476, 0.3684, 0.8258], ["C", "4a", 0.3146, 0.1958, 0.4177], ["C", "4a", 0.4024, 0.1468, 0.7638], ["C", "4a", 0.4546, 0.2676, 0.1212], ["C", "4a", 0.4577, 0.0926, 0.1728], ["H", "4a", 0.0171, 0.3663, 0.2262], ["H", "4a", 0.0293, 0.253, 0.9112], ["H", "4a", 0.0911, 0.0599, 0.2825], ["H", "4a", 0.1049, 0.1908, 0.5438], ["H", "4a", 0.1109, 0.4938, 0.6441], ["H", "4a", 0.1405, 0.2675, 0.8668], ["H", "4a", 0.2005, 0.1024, 0.4052], ["H", "4a", 0.2113, 0.4708, 0.8172], ["H", "4a", 0.2301, 0.257, 0.7538], ["H", "4a", 0.2905, 0.4216, 0.7899], ["H", "4a", 0.2902, 0.2813, 0.49], ["H", "4a", 0.3062, 0.058, 0.4437], ["H", "4a", 0.3652, 0.2223, 0.4371], ["H", "4a", 0.3547, 0.1718, 0.7889], ["H", "4a", 0.3656, 0.2854, 0.1388], ["H", "4a", 0.4151, 0.2433, 0.6818], ["H", "4a", 0.4358, 0.1562, 0.868], ["H", "4a", 0.4529, 0.4569, 0.4396], ["O", "4a", 0.2643, 0.3143, -0.0206], ["O", "4a", 0.2952, 0.234, 0.2615], ["O", "4a", 0.3996, 0.3589, 0.1107], ["O", "4a", 0.4016, 0.027, 0.2043]], "relaxed_in": "r²SCAN+rVV10", "starting_structure": "a measured one from the Crystallography Open Database"}, "values": {"electron_mass_mₑ": 2.8, "electron_masses_by_direction_mₑ": {"along b": 1.0, "along c": 8.0, "normal to the bc plane": "over 50"}, "electron_density_of_states_mass_mₑ": 4.9, "effective_density_of_conduction_states_at_300_K_per_cm3": 2.7e+20, "conduction_bottom_at": "zone-boundary point k = (1, 0, 0)", "distance_to_the_next_conduction_band_eV": 0.0, "hole_mass_mₑ": 5.1, "hole_masses_by_direction_mₑ": {"along b": 3.0, "at 2° from c": 4.5, "at 2° from the normal to the bc plane": 34}, "hole_density_of_states_mass_mₑ": 4.5, "effective_density_of_valence_states_at_300_K_per_cm3": 2.4e+20, "valence_top_at": "Γ", "distance_to_the_next_valence_band_eV": 0.0}, "ground_state": {"method": "r²SCAN+rVV10", "program": "dft", "energy_above_hull_meV_per_atom": 226, "magnetic_order": "none"}, "notes_on_the_results": {"notes": ["The conduction band comes within 0.02 eV of its bottom at Γ too.", "Electrons, whose edge lies at the zone-boundary point k = (1, 0, 0): 1.04 mₑ along b, 7.97 along c and 620 normal to the bc plane, with a harmonic mean of 2.75. Their band comes within 0.02 eV of that edge at Γ, where the gap counts as direct. Their density-of-states mass, with all bands and valleys, is 4.88 mₑ. At the edge's own wavevector, the next band lies 0.03 eV higher. Among the states within 0.1 eV of the edge, that vertical distance falls to zero.", "The remaining notes are on the crystal's structure and ground state.", "Its volume ends 7% smaller than in the measured structure from which it began. The calculation leaves out thermal and zero-point expansion."], "on_the_method": {"known_error": "We have no test on crystals of molecules or on bands as narrow as its holes', whose masses depend strongly on the functional, and whose real carriers often hop as small polarons."}}, "run_times": {"this_property": ["r²SCAN+rVV10 single point with band energies, 5 runs (78 atoms, 15 k-points): from 36 s (bands at 31 k-points) to 3.4 min (bands at 320 k-points) on 16 vCPUs, summing to 9.7 min.", "BoltzTraP2, band interpolation and Boltzmann transport (78 atoms, 6 bands, 382 irreducible k-points): 3 s on 4 vCPUs (Intel Xeon).", "Together these used 2.6 vCPU-hours."]}}